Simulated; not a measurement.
{"property": "capture of carriers at a defect's level", "host": "4H-SiC", "formula": "SiC", "space_group": "P6_3mc", "defect": "S on a site of C next to an interstitial F", "symbol": "S_C–F_i", "level": "(+1/0)", "lies_on": "the hexagonal site of C", "series": ["Capture at the levels of S_C–F_i in 4H-SiC", "Capture at the (+1/0) level of S_C in 4H-SiC, alone and with a neighbouring defect", "Capture at the (+1/0) level of F_i in 4H-SiC, alone and with a neighbouring defect"], "method": "Every value is calculated by DFT, and not measured, in our plane-wave PAW DFT code. Each is under its method's name: the screened hybrid HSE06; DD-r²SCAN, which is r²SCAN with a share of 1/ε∞ = 0.151 of unscreened exact exchange; the middle-range hybrid HISS; or plain r²SCAN, whose gap is too narrow. The cell has 160 sites, on r²SCAN's lattice, with a shifted 2×2×2 k-mesh and smooth cutoffs centred on 510 eV (HSE06 and HISS) and 570 eV (DD-r²SCAN and r²SCAN). Each charge's start came from a search of many sites, shapes and spins in r²SCAN and HSE06, on an earlier build. HSE06 relaxed those starts. To find two states that a downhill path joins, one charge's structure is then given the other charge and relaxed. Each method relaxed both states at those spins, and followed each along the line through the minima, with closed shells kept unpolarised. Lower electronic states were searched for at both minima's structures, and not at the other points. The points take a looser SCF tolerance than the default, which moved a test's energy by under 0.2 meV. Where the carrier leaves its orbital on the defect, the difference of the two curves is extended as a straight line. Levels have Kumagai and Oba's correction (Phys. Rev. B 89, 195205), and count from that method's own band edges. The ions beyond the cell are added, as a second vibration that a point charge displaces, to the relaxation energies, Huang–Rhys factors, light, barriers and cross-sections. Cross-sections follow Alkauskas, Yan and Van de Walle (Phys. Rev. B 90, 075202), on each method's anharmonic curves. All take HSE06's electron–phonon coupling with the bands within 26 meV of the edge, uncorrected for the cell's charge, and a point charge's Sommerfeld factor at HSE06's harmonic mean mass. That analysis is by our own code. There is no spin–orbit coupling, dispersion term, vibrational entropy or narrowing of the gap by vibrations.", "lab_check": {"result": "This kind missed most of the marks that were set before it was compared with measurements. Only its levels passed. The figures are HSE06's, mostly for Si, Ge and GaN, and no gate oxide or silicon nitride was checked.", "levels": "Passed in HSE06 and DD-r²SCAN, and missed in the other two. 55 of 57 were found, and missed by 0.13 eV on average (10% of the gap), and by up to 0.67. DD-r²SCAN's missed by 0.13, HISS's by 0.18 and r²SCAN's by 0.28. Differences within a host missed by 0.14 eV, which is 90% of their mean size, though those over 0.2 eV had the right sign in 93% of pairs. The only three in oxides (Ga₂O₃ and ZnO) were all about 0.4 eV too shallow (34 to 71% of their depth). HSE06's gaps of GaN and AlN are 8% too narrow, and the other hybrids' 5 to 16% too wide. Oxides' gaps may be further off.", "relaxation_energies": "Missed. 20 were too large by 0.17 eV on average (53% of the measured mean), as an offset and not a factor, and the other hybrids' were larger still. In GaN about 0.07 eV of that comes from how the measured ones are defined. Changes within a host were good to 28%, and those over 0.1 eV had the right sign in 96% of pairs. Ten phonon energies were 37% too low, largely as they leave out the ions beyond the cell.", "light": "Missed. All 16 energies were too low, by 0.45 eV on average (17%; DD-r²SCAN's missed by 12% and HISS's by 11%) and by up to 1.3 in ZnO, though changes over 0.2 eV within a host all had the right sign. Ten widths in GaN were within 11% on average, but their order was unreliable.", "cross_sections": "Missed badly. 30 of 44 got a value. The 16 that release under three times their relaxation energy were off by a median factor of 10, and by up to 10⁵. The other 14 were off by a median factor of about 6,000, and by up to 10¹⁰ or more, nearly all too low, as were all 7 at attractive centres.", "barriers": "Missed. The cross-sections' own had a value for only 11, which missed by 0.02 eV on average, or as much as their size. Of the 16 classical barriers on the curves, 8 were under 0.1 eV, and the rest were 0.12 to 2.3 eV. So a high barrier or a small cross-section here doesn't show that the real capture is slow."}, "known_error": "A random sample, of 69 levels of 25 defects, was repeated in HSE06 in a cell about twice as large, at one k-point. In gaps over 2 eV the levels moved by 0.3% of the gap on average, the relaxation energies by 1.5% of their mean and the barriers by 5% of theirs. In narrower gaps those were 1.3%, 7% and 27%, the last mostly in a few cases. Cross-sections typically moved under twofold, but at worst by over 10⁵ (in Ge). By the later, fuller set of those repeats, about one in nine distances between the minima, and one in seven Huang–Rhys factors, moved by 10% or more. Searching 26 crossings in all coordinates changed their barriers by about 20% of their mean, and lowered 5 by over 0.1 eV. In a small cell, VASP's HSE06 repeated 172 sums of the two relaxation energies to 0.3% of their mean in the wider gaps, and to 0.5% in the narrower. In one more it ended in another electronic state, and was 55% higher. A barrier that rests on an extended curve is rough. Searching 61 defects again, with three times the random moves, found a lower state at 7 of their 183 stable charges (4%).", "definitions": "Q is the mass-weighted distance along the straight line from the higher charge's minimum (x = 0) to the lower's (x = 1). A charge's relaxation energy is its energy at the other's structure above its own minimum. Its phonon energy is from the cell's curvature along Q about that minimum, and its Huang–Rhys factor counts the phonons in its relaxation. A barrier on the curves is the least classical energy at which the two states meet, with the carrier at its band's edge. Tunnelling or a crossing off the line can make a real activation energy far lower, and a repulsive centre's field adds to it. Marcus's is (released − λ)²/4λ, for the mean relaxation energy λ, where the two are within twofold. A capture is inverted if it releases more than the final charge's relaxation energy. Light's energies are vertical ones, between the level and that band's edge. They're given where they lie in the gap and both charges keep the carrier on the defect, and don't show that it glows. A width is at half height, for a Gaussian. It takes one vibration along the line for all those in the cell, and so is narrower than they would give wherever soft and stiff ones both take part. A cross-section is for direct capture by many phonons alone, into one final structure, and is the coefficient over √(3kT/m), with the density-of-states mass. It leaves out capture through excited or hydrogen-like states, other vibrations, Auger capture and light, so a real one can be far larger. The carrier is taken to be in its band, though many oxides trap holes by themselves. A host's atom between the sites, with an empty site beside it, has sometimes just swung aside by about 1 Å, with its bonds whole. A small v is a vacancy.", "band_gap_eV": {"HSE06": 3.14, "DD-r²SCAN": 3.5, "HISS": 3.68, "r²SCAN": 2.61}, "level_above_valence_band_eV": {"HSE06": 2.89, "DD-r²SCAN": 2.99, "HISS": 3.33, "r²SCAN": 2.39}, "distance_between_the_minima_u½Å": {"HSE06": 1.09, "DD-r²SCAN": 1.23, "HISS": 1.23, "r²SCAN": 1.11}, "longest_move_of_an_atom_Å": {"HSE06": 0.16, "DD-r²SCAN": 0.18, "HISS": 0.18, "r²SCAN": 0.16}, "part_of_each_relaxation_energy_from_ions_beyond_the_cell_eV": 0.09, "states": [{"charge": 1, "net_spin_μB": 0, "structure_in_HSE06": "One S lies on a 4-fold site of C, with 4 Si at 2.10 to 2.25 Å and 1 F at 2.22 Å. One F lies between the sites, with 3 Si at 1.91 to 1.93 Å, 1 S at 2.22 Å and 5 C at 2.29 to 2.35 Å. Those two atoms are 2.22 Å apart.", "relaxation_energy_eV": {"HSE06": 0.52, "DD-r²SCAN": 0.67, "HISS": 0.7, "r²SCAN": 0.53}, "phonon_energy_meV": {"HSE06": 56, "DD-r²SCAN": 57, "HISS": 59, "r²SCAN": 56}, "Huang_Rhys_factor": {"HSE06": 8.5, "DD-r²SCAN": 11.0, "HISS": 11.0, "r²SCAN": 8.7}}, {"charge": 0, "net_spin_μB": 1, "structure_in_HSE06": "One S lies on a 4-fold site of C, with 4 Si at 2.19 to 2.25 Å and 1 F at 2.27 Å. One F lies between the sites, with 3 Si at 1.88 to 1.94 Å, 1 S at 2.27 Å and 5 C at 2.29 to 2.36 Å. Those two atoms are 2.27 Å apart.", "relaxation_is_a_rough_one_from_an_extended_curve_in": "HSE06, DD-r²SCAN, HISS and r²SCAN", "relaxation_energy_eV": {"HSE06": 0.24, "DD-r²SCAN": 0.39, "HISS": 0.46, "r²SCAN": 0.27}, "phonon_energy_meV": {"HSE06": 40, "DD-r²SCAN": 48, "HISS": 48, "r²SCAN": 42}, "Huang_Rhys_factor": {"HSE06": 4.4, "DD-r²SCAN": 7.0, "HISS": 8.4, "r²SCAN": 5.1}}], "electron_capture": {"reaction": "S_C–F_i(+1) + e⁻ → S_C–F_i(0)", "centre": "attractive", "energy_released_eV": {"HSE06": 0.25, "DD-r²SCAN": 0.51, "HISS": 0.35, "r²SCAN": 0.22}, "barrier_rests_on_an_extended_curve_in": "HSE06, DD-r²SCAN, HISS and r²SCAN", "barrier_on_the_curves_eV": {"HSE06": 0.0, "DD-r²SCAN": 0.01, "HISS": 0.01, "r²SCAN": 0.0}, "Marcus's_barrier_eV": {"DD-r²SCAN": 0.0, "HISS": 0.02, "r²SCAN": 0.02}, "absorbed_light_that_frees_the_carrier_eV": {"HSE06": 0.76, "DD-r²SCAN": 1.18, "HISS": 1.05, "r²SCAN": 0.75}, "doubts_on_the_cross_section": "A value over 1.2e-13 cm² passes what s-wave scattering allows at 300 K, so it only shows that the capture is very fast.", "direct_multiphonon_cross_section_at_300_K_cm²": {"HSE06": 5.2e-13, "DD-r²SCAN": 4.3e-13, "HISS": 3.5e-13, "r²SCAN": 4.8e-13}, "its_range_among_the_hybrids_in_decades": 0.2, "in_HSE06": {"coupling_eV_per_u½Å": 0.13, "coupling_taken_at": "S_C–F_i(0)", "Sommerfeld_factor_at_300_K": 9.5, "coefficient_at_300_K_cm³_per_s": 1e-05, "cross_section_cm²": {"150 K": 1.1e-12, "450 K": 3.3e-13}, "its_activation_energy_near_300_K_eV": -0.03}}, "hole_capture": {"reaction": "S_C–F_i(0) + h⁺ → S_C–F_i(+1)", "centre": "neutral", "energy_released_eV": {"HSE06": 2.89, "DD-r²SCAN": 2.99, "HISS": 3.33, "r²SCAN": 2.39}, "barrier_on_the_curves_eV": {"HISS": "over 2.5"}, "Marcus's_barrier_eV": {"DD-r²SCAN": "over 2.5", "HISS": "over 2.5", "r²SCAN": 2.45}, "emitted_light_eV": {"HSE06": 2.38, "DD-r²SCAN": 2.32, "HISS": 2.63, "r²SCAN": 1.85}, "its_width_at_0_K_eV": {"HSE06": 0.49, "DD-r²SCAN": 0.52, "HISS": 0.54, "r²SCAN": 0.48}, "doubts_on_the_cross_section": "In HSE06 the capture releases over three times its relaxation energy, where one vibration gives far too little, and other routes usually take over.", "direct_multiphonon_cross_section_at_300_K_cm²": {"HSE06": "under 1e-24", "DD-r²SCAN": "under 1e-24", "HISS": "under 1e-24", "r²SCAN": 1.2e-24}, "in_HSE06": {"coupling_eV_per_u½Å": 0.017, "coupling_taken_at": "S_C–F_i(0)", "Sommerfeld_factor_at_300_K": 1.0}}, "agreement_between_methods": {"the_level_lies": {"in the gap's upper half": "HSE06, DD-r²SCAN, HISS and r²SCAN"}, "the_lower_barrier_on_the_curves_is": {"the electron's": "HSE06, DD-r²SCAN, HISS and r²SCAN"}, "the_electron's_capture_is": {"inverted": "HSE06 and DD-r²SCAN", "not inverted": "HISS and r²SCAN"}, "the_hole's_capture_is": {"inverted": "HSE06, DD-r²SCAN, HISS and r²SCAN"}, "range_of_λ_among_the_hybrids_as_percent_of_its_mean": 41}, "atoms_in_HSE06": {"orbital_that_takes_the_carrier": "By Löwdin's projections at x = 0.5 and one k-point, which can make like atoms differ, it has 16% on Si4 (mostly p), and 25% on the half of the atoms that is furthest from the defect.", "bonds_and_near_distances_that_change_most_Å_from_+1_to_0": ["Si4–S1 2.103 → 2.193", "Si1–F1 1.910 → 1.878", "Si10–C8 1.869 → 1.898", "Si8–C7 1.855 → 1.883", "Si9–C9 1.861 → 1.887", "C6–Si7 1.897 → 1.873"], "columns": "atom | place at x = 0, in Å from the defect's middle | move to x = 1, in Å | moments at x = 0 and 1, in μB | Bader charges likewise", "nearest_atoms": ["S1 | 0.00 0.91 0.64 | 0.00 0.06 0.03 | 0.00 0.02 | -1.57 -1.55", "F1 | 0.00 -0.91 -0.64 | 0.00 0.02 0.01 | 0.00 0.00 | -0.97 -0.97", "Si1 | 0.00 0.74 -1.60 | 0.00 0.00 0.04 | 0.00 0.00 | 2.87 2.87", "Si2 | -1.53 -1.87 -1.33 | 0.00 0.00 0.00 | 0.00 0.00 | 2.88 2.88", "Si3 | 1.53 -1.87 -1.33 | 0.00 0.00 0.00 | 0.00 0.00 | 2.88 2.88", "Si4 | 0.00 2.89 1.33 | 0.00 0.15 0.05 | 0.00 0.19 | 2.87 2.59", "Si5 | 1.78 -0.23 1.30 | -0.02 0.01 -0.01 | 0.00 0.01 | 2.83 2.82", "Si6 | -1.78 -0.24 1.29 | 0.02 0.01 -0.01 | 0.00 0.01 | 2.83 2.82", "C1 | 1.61 -1.94 0.61 | 0.00 0.00 0.00 | 0.00 0.00 | -2.79 -2.80", "C2 | -1.62 -1.94 0.61 | 0.00 0.00 0.00 | 0.00 0.00 | -2.79 -2.80", "C3 | -1.62 -0.07 -2.06 | 0.00 0.00 0.00 | 0.00 0.00 | -2.82 -2.83", "C4 | 1.63 -0.07 -2.06 | 0.00 0.00 0.00 | 0.00 0.00 | -2.82 -2.83", "C5 | 0.00 -2.82 -2.00 | 0.00 0.00 0.00 | 0.00 0.00 | -2.82 -2.82", "C6 | 0.00 2.61 3.15 | 0.00 -0.03 0.03 | 0.00 0.04 | -2.87 -2.92", "Si7 | -1.55 1.69 3.73 | 0.01 -0.01 0.00 | 0.00 0.02 | 2.86 2.86", "Si8 | -1.55 5.27 1.20 | 0.03 -0.02 0.01 | 0.00 0.06 | 2.87 2.85", "Si9 | 1.56 5.28 1.20 | -0.03 -0.02 0.01 | 0.00 0.06 | 2.87 2.85", "Si10 | 0.00 4.39 3.77 | 0.00 -0.01 -0.04 | 0.00 0.06 | 2.86 2.84", "C7 | -3.08 6.12 0.57 | 0.01 0.00 0.00 | 0.00 0.01 | -2.86 -2.86", "C8 | 0.00 4.36 5.64 | 0.00 0.00 -0.01 | 0.00 0.01 | -2.86 -2.86", "C9 | 3.09 6.14 0.57 | -0.01 0.00 0.00 | 0.00 0.01 | -2.86 -2.86"]}, "curves_in_HSE06": {"columns": "x | Q in u½Å | the cell's energy in eV above its own minimum, of S_C–F_i(+1) | of S_C–F_i(0). Brackets mark a point that the curve leaves out, as one charge's electrons are changing their state there or before it, and a dash one that wasn't obtained.", "points": ["-2.37 | -2.58 | 2.607 | (2.783)", "-1.75 | -1.91 | 1.406 | (1.599)", "-1.16 | -1.26 | 0.605 | (0.807)", "-0.57 | -0.62 | 0.143 | (0.340)", "0.00 | 0.00 | 0.000 | (0.127)", "0.25 | 0.27 | 0.027 | 0.080", "0.50 | 0.54 | 0.109 | 0.042", "0.75 | 0.82 | 0.243 | 0.013", "1.00 | 1.09 | 0.430 | 0.000", "1.87 | 2.04 | 1.484 | 0.235", "2.36 | 2.57 | 2.327 | 0.624", "2.96 | 3.22 | 3.626 | 1.415", "3.57 | 3.89 | 5.253 | 2.614"]}, "host_crystal": {"primitive_cell_Å": ["3.0779 0.0000 0.0000", "-1.5390 2.6655 0.0000", "0.0000 0.0000 10.0772"], "supercell_matrix": [[0, 4, 0], [2, -1, -1], [-5, -2, 0]], "nearest_image_Å": 12.3, "means_over_directions_in_r²SCAN": {"optical_permittivity": 6.64, "static_permittivity": 10.0, "mean_longitudinal_optical_phonon_meV": 121}, "masses_of_one_band_and_valley_in_HSE06": {"electron": {"density_of_states": 0.35, "harmonic_mean": 0.34}, "hole": {"density_of_states": 1.6, "harmonic_mean": 0.68}}}, "run_times": ["HSE06 relaxation and search for lower electronic states in our DFT code, 3 runs (161 atoms): 27 to 34 s each on one H100.", "HSE06 in our DFT code: both charges' relaxations, the points of both curves, and the searches for lower electronic states (161 atoms): 215 s on one H100.", "HSE06 relaxation of the perfect supercell, and band edges in the primitive cell, in our DFT code (160 atoms): 17 s on one H200.", "HSE06 electron–phonon couplings with the band edges in our DFT code (161 atoms): 107 s on one H100.", "DD-r²SCAN in our DFT code: both charges' relaxations, the points of both curves, and the searches for lower electronic states (161 atoms): 320 s on one H100.", "DD-r²SCAN relaxation of the perfect supercell, and band edges in the primitive cell, in our DFT code (160 atoms): 17 s on one H200.", "HISS in our DFT code: both charges' relaxations, the points of both curves, and the searches for lower electronic states (161 atoms): 262 s on one H100.", "HISS relaxation of the perfect supercell, and band edges in the primitive cell, in our DFT code (160 atoms): 24 s on one H200.", "r²SCAN in our DFT code: both charges' relaxations, the points of both curves, and the searches for lower electronic states (161 atoms): 1,522 s on 32 vCPUs (AMD EPYC 9755).", "r²SCAN relaxation of the perfect supercell, and band edges in the primitive cell, in our DFT code (160 atoms): 28 s on 32 vCPUs (AMD EPYC)."]}